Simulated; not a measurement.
{"formula": "MgAl4O7", "space_group": "C2/c", "property": "band gap", "method": {"name": "HSE06, without phonons or spin–orbit coupling, but for the values that name the coupling", "program": "dft"}, "structure": {"cell": {"a": 12.332, "b": 8.647, "c": 5.272, "beta": 105.94}, "sites": [["Mg", "4e", 0, 0.2132, 0.25], ["Al", "8f", 0.1203, 0.4377, 0.7106], ["Al", "8f", 0.1509, 0.0832, 0.8284], ["O", "4e", 0, 0.4599, 0.25], ["O", "8f", 0.1067, 0.2442, 0.6259], ["O", "8f", 0.1079, 0.0785, 0.12], ["O", "8f", 0.1988, 0.4428, 0.0522]], "relaxed_in": "r²SCAN", "starting_structure": "a guess, made by putting other elements into another crystal's structure, and relaxing or resizing it with learned potentials"}, "values": {"band_gap_eV": 6.17, "gap_type": "direct", "valence_top_at": "Γ", "conduction_bottom_at": "Γ", "least_direct_gap_eV": 6.17, "band_gap_with_spin_orbit_eV": 6.17}, "ground_state": {"method": "r²SCAN", "program": "dft", "energy_above_hull_meV_per_atom": 53, "band_gap_eV": 5.12, "magnetic_order": "none"}, "notes_on_the_results": {"notes": ["Spin–orbit coupling doesn't change the gap in r²SCAN on this structure, and so is taken not to change HSE06's."], "on_the_method": {"known_error": "In our tests on 19 crystals other than halides to which it gave over 6 eV, HSE06 missed the measured gap, mostly an edge of absorption, by 0.65 eV on average, and was usually too narrow."}}, "run_times": {"this_property": ["HSE06 single point with band energies (24 atoms, 30 k-points, bands at 1 k-point): 82 s on 16 vCPUs (Intel Xeon).", "r²SCAN+SOC single point with band energies (24 atoms, 36 k-points, with a search for the band edges): 2.4 min on 16 vCPUs (Intel Xeon).", "Together these used 61 vCPU-minutes.", "Of these, the runs added for a study of the band edges with spin–orbit coupling used 39 vCPU-minutes."]}}